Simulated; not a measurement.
{"formula": "RbBaFe2Br8", "space_group": "P-1", "property": "orbital make-up of the electronic states", "method": {"name": "r²SCAN+U+rVV10 (U = 2.5 eV on Fe), with Löwdin's projections of the states", "program": "our DFT code", "known_error": "In our tests on eleven compounds of Cr to Ni, VASP's U, which acts on other orbitals than our DFT code's, gave the d states 1 to 9 points more of the valence edge, in one made the lowest empty state another band's, and moved the d states' centre up by up to 0.4 eV and the anion's p down by up to 0.6 in the five where those were compared, while another choice of orbitals often changes a share by 10 to 60% of itself."}, "notes": ["Our DFT code projects the states on free atoms' orbitals, made orthogonal by Löwdin's method, and our own script averages over energy, so counts and shares are approximate.", "A shell's centre is the mean energy of the middle 80% of its filled states, over all its element's atoms, and its marks are the means around their 10% and 90% points. Its count includes its share of the bonds, so a formally empty shell has one too.", "Energies are from the Fermi level, and states are counted down to −12 eV, or −17 for Rb 4p, Ba 5p and Br 4p. A shell may have gaps between its marks, so its centre is a mean and needn't be a level. Weight in a distant band can pull a mark far out, and the centre too.", "The U lowers the filled states of the shell that it acts on and raises the empty ones, so these figures depend on its size.", "Densities of states are of both spins, and are converged to about 5%, except beside narrow peaks and in dips. Those at the Fermi level are averaged over about 0.1 eV, so beside a steep edge they take in its tail.", "The empty d shell of Rb isn't projected on, though those of Ca, Sr and Ba are. So the other atoms' figures take in part of that weight, and can read up to about a fifth higher than they would beside one of those three.", "The rest of the states lies in shells that aren't named, such as most elements' outer s, or in no orbital, as between the atoms. Most metals' empty p shells aren't projected on, so their neighbours' counts and shares take in part of that weight.", "The empty d shell of Ba is projected on for the shares, and not for the counts.", "The d shell of Ba is wide enough to take in part of the neighbours' states, so its weight at the Fermi level can be too high.", "These states are calculated without spin–orbit coupling, which would split Ba 5p, Br 4p and Rb 4p.", "The remaining notes are on the crystal's structure and ground state.", "r²SCAN+U+rVV10 can choose the wrong magnetic order, or give one to a crystal that really has none.", "With a U, an order of the d orbitals can distort a crystal far more than it really does."], "caution": "The crystal's structure or ground state is in some doubt; see the notes after the results.", "values": {"filled_shells": {"Rb 4p": {"electrons_per_atom": 6.0, "centre_eV": -10.47, "lower_mark_eV": -10.5, "upper_mark_eV": -10.4}, "Ba 5p": {"electrons_per_atom": 6.0, "centre_eV": -12.81, "lower_mark_eV": -13.1, "upper_mark_eV": -12.7}, "Fe 3d": {"electrons_per_atom": 6.1, "centre_eV": -5.32, "lower_mark_eV": -6.4, "upper_mark_eV": -1.4}, "Br 4p": {"electrons_per_atom": 5.6, "centre_eV": -2.46, "lower_mark_eV": -4.0, "upper_mark_eV": -1.4}}, "states_at_the_fermi_level_per_eV_per_atom": 0.63, "mean_states_per_eV_per_atom_in_ranges_from_the_fermi_level": {"−1.5 to 0 eV": 0.44, "−0.3 to 0 eV": 0.28, "0 to 0.3 eV": 0.27, "0 to 1.5 eV": 0.054}, "shares_at_the_fermi_level_percent": {"Fe 3d": 73, "Br 4p": 25, "the rest": 1}, "states_at_the_fermi_level_per_eV_per_atom_of_its_element": {"Ba 5d": 0.036, "Fe 3d": 2.78, "Br 4p": 0.24}}, "structure": {"cell": {"a": 5.717, "b": 6.634, "c": 11.549, "alpha": 86.06, "beta": 83.07, "gamma": 65.73}, "sites": [["Rb", "1a", 0, 0, 0], ["Ba", "1f", 0.5, 0, 0.5], ["Fe", "2i", 0.0586, 0.4404, 0.2594], ["Br", "2i", 0.0078, 0.8873, 0.6671], ["Br", "2i", 0.2785, 0.5114, 0.405], ["Br", "2i", 0.3145, 0.3424, 0.0776], ["Br", "2i", 0.3231, 0.2311, 0.763]], "relaxed_in": "r²SCAN+U+rVV10 (U = 2.5 eV on Fe)", "starting_structure": "a calculated one from the Alexandria database"}, "ground_state": {"method": "r²SCAN+U+rVV10", "program": "our DFT code", "energy_above_hull_meV_per_atom": 84, "magnetic_order": "antiferromagnetic", "kind_of_order_is_decided_in_this_method": false}, "notes_on_the_results": {"notes": ["Within 1.5 eV of the Fermi level the density of states, per eV and atom and averaged over about 0.1 eV, is highest (1.67) at the lower end of that range. Within 1.5 eV of the Fermi level it is lowest (0.000) at +0.90 eV.", "The remaining notes are on the crystal's structure and ground state.", "The crystal's relaxation began in space group P-3 with 12 atoms in the primitive cell, and didn't keep that symmetry.", "The magnetic order is undecided, since the lowest states are too close to rank with confidence.", "The electrons with a U may settle in several states, and this is the lowest that a search found in this cell.", "The ground state's Fermi level lies about 0.2 eV above a gap of about 0.8 eV, with 2 electrons between them for every 24 atoms, and about 0.1 eV below a gap of about 1.6 eV, with 2 holes between them for every 24 atoms.", "The crystal comes out as a metal with its U, which suits insulators: a U favours moments, and an order of charges or orbitals that would open a gap can be missed."]}, "run_times": {"this_property": ["Our DFT code, r²SCAN+U+rVV10 single point with density of states, with its SCF unconverged, 2 runs (24 atoms, 126 k-points, 429-point k-mesh for the density of states, spin-polarised): 16 to 28 min each on 16 vCPUs (Intel Xeon).", "Our DFT code, r²SCAN+U+rVV10 single point with density of states, 2 runs (24 atoms, 126 k-points, 429-point k-mesh for the density of states, spin-polarised): 17 to 23 min each on 32 vCPUs (Intel Xeon).", "Together these used 33 vCPU-hours.", "Of these, the runs added for the analysis of the shells (methods run: r²SCAN+U+rVV10) used 17 vCPU-hours.", "Of these, the runs added for the analysis of the Fermi level (methods run: r²SCAN+U+rVV10) used 17 vCPU-hours.", "A calculation may also rest on runs that weren't added for it."]}}